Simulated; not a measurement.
{"formula": "SrLa2Se3", "space_group": "Immm", "property": "relaxed structure and formation energy", "method": {"name": "r²SCAN+rVV10", "program": "dft"}, "notes": ["A learned potential took the relaxation's first steps, and DFT finished it. No distortion of lower symmetry was looked for, except any that an order of spins or orbitals brings, so the crystal may be unstable against one.", "The hull is built from a list of measured and predicted phases of these elements, in the same method. Most of those were relaxed by a learned potential and then loosely by DFT, which in a few left the potential's cell as it was.", "The states at the Fermi level are averaged over about 0.1 eV.", "A label such as Se1 counts that element's sites, in the structure's order.", "The formation energy is relative to fcc Sr (ferromagnetic in r²SCAN+rVV10, unlike the real metal; the moments lower that metal by about 8 meV per Sr atom), double hcp La and trigonal Se."], "structure": {"cell": {"a": 4.301, "b": 6.117, "c": 13.062}, "sites": [["Sr", "2a", 0, 0, 0], ["La", "4i", 0, 0, 0.3344], ["Se", "2d", 0.5, 0, 0.5], ["Se", "4j", 0.5, 0, 0.167]], "relaxed_in": "r²SCAN+rVV10", "before_relaxation": {"source": "a calculated one from the Alexandria database", "space_group": "Immm", "cell": {"a": 4.323, "b": 6.139, "c": 13.132}, "sites": [["Sr", "2a", 0, 0, 0], ["La", "4i", 0, 0, 0.3344], ["Se", "2d", 0.5, 0, 0.5], ["Se", "4j", 0.5, 0, 0.1679]]}}, "values": {"formation_energy_eV_per_atom": -2.274, "energy_above_hull_meV_per_atom": 38, "cohesive_energy_eV_per_atom": 5.36, "band_gap_eV": 0.0, "states_at_fermi_level_per_eV_per_atom": 0.44, "unenhanced_sommerfeld_coefficient_mJ_per_K2_per_mol_of_atoms": 1.04, "density_g_per_cm3": 5.82, "volume_Å3_per_atom": 28.64, "magnetic_order": "none", "dimensions_of_bonding": 3, "is_polar": false, "nearest_neighbours_Å": {"La–Se": 3.05, "Sr–Se": 3.06}, "neighbours": {"Sr": "6 Se at 3.06 Å [SrSe₆ octahedron]", "La": "6 Se (2 at 3.05, 2 at 3.06 and 2 at 3.07 Å) [LaSe₆ octahedron]", "Se1": "4 La at 3.05 Å and 2 Sr at 3.06 Å", "Se2": "4 La (2 at 3.06 and 2 at 3.07 Å) and 2 Sr at 3.06 Å"}, "lowest_mixture_of_other_formulas": [{"formula": "LaSe", "space_group": "Fm-3m", "share_of_atoms": 0.667, "formation_energy_eV_per_atom": -2.274, "structure_is_from": "the Materials Project"}, {"formula": "SrSe", "space_group": "Fm-3m", "share_of_atoms": 0.333, "formation_energy_eV_per_atom": -2.388, "structure_is_from": "the Materials Project"}], "energy_above_that_mixture_meV_per_atom": 38}, "notes_on_the_results": {"notes": ["Through its 6 Se, Sr shares edges with 2 Sr and 10 La, and corners with 2 Sr (Sr–Se–Sr 180°) and 4 La. Through its 6 Se, La shares edges with 5 Sr and 7 La, and corners with 2 Sr and 4 La (La–Se–La 179 to 180°).", "Another structure of this formula, one from OQMD in space group P-3m1, lies 20 meV per atom below the crystal. That structure has a formation energy of −2.294 eV per atom and 28.8 Å³ per atom, and is listed with 6 atoms in its primitive cell. On its own mesh of k-points, that structure's gap is zero in r²SCAN+rVV10.", "No lower state came from starting with parallel or opposed spins."], "on_the_method": {"known_error": "On compounds with a large volume per atom in our tests, it missed measured formation enthalpies by 0.06 eV per atom and volumes by 1.7% on average. Its competing phases and elements may have used any of our builds. Put on one zero, their energies agreed within 0.13 meV per atom in nine of ten, but about one magnetic run in fifty ended in another state."}}, "run_times": {"relaxation_and_ground_state": ["The learned potential PET-MAD, first guess at the structure, which DFT may not use (6 atoms): 11 s on 4 vCPUs (AMD EPYC).", "r²SCAN+rVV10 single point, 9 runs (6 atoms): from 8 s (48 k-points, spin-polarised) to 17 s (540 k-points) on 4 vCPUs (AMD EPYC), summing to 1.7 min.", "r²SCAN+rVV10 single point, 4 runs (12 atoms, spin-polarised, light settings): from 9 s (96 k-points) to 16 s (120 k-points) on 16 vCPUs (AMD EPYC), summing to 46 s.", "r²SCAN+rVV10 relaxation (6 atoms, 240 k-points, 5 steps): 11 s on 16 vCPUs (AMD EPYC).", "r²SCAN+rVV10 single point with band energies (6 atoms, 243 k-points, bands at 220 k-points): 8 s on 16 vCPUs (AMD EPYC).", "Together these used 25 vCPU-minutes."]}}